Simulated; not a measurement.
{"formula": "Pr5Ru2O12", "space_group": "C2/m", "property": "Bader charges", "method": {"name": "r²SCAN, with Bader's analysis of the density", "program": "our DFT code", "known_error": "In our tests on ten compounds of lanthanides with 4f in the core, our DFT code's charge on the lanthanide was 0.03 to 0.08 e higher than VASP's, and no other element's differed by more."}, "notes": ["Sites are numbered by element in the order of the structure's list, and are given only where an element's atoms differ by 0.05 e or more.", "A Bader charge is not an oxidation state: in a salt it's usually smaller, and in an alloy it also counts how the atoms share the space.", "Our own script averages the atoms' charges, and gives any maximum of the density on a bond between two like atoms of a non-metal or metalloid to those atoms.", "The remaining notes are on the crystal's structure and ground state.", "Pr is calculated as trivalent, with its 4f electrons held in the core, so their moment and levels are left out. Its PAW file is pslibrary's, regenerated with an added f projector that was set by agreement with VASP.", "Pr's filled 4f level can really lie above the anions' bands, and narrow the gap greatly.", "r²SCAN can choose the wrong magnetic order, or give one to a crystal that really has none."], "caution": "The crystal's structure or ground state is in some doubt; see the notes after the results.", "structure": {"cell": {"a": 12.854, "b": 5.998, "c": 7.697, "beta": 107.4}, "sites": [["Pr", "2a", 0, 0, 0], ["Pr", "4i", 0.3068, 0, 0.1434], ["Pr", "4i", 0.3087, 0, 0.6664], ["Ru", "4h", 0, 0.2353, 0.5], ["O", "4i", 0.0009, 0, 0.6824], ["O", "4i", 0.5, 0, 0.3328], ["O", "8j", 0.1547, 0.2506, 0.0778], ["O", "8j", 0.1576, 0.2543, 0.5775]], "relaxed_in": "r²SCAN", "starting_structure": "a calculated one from the Materials Project"}, "values": {"mean_charges_e": {"Pr": 2.22, "Ru": 1.96, "O": -1.25}, "charges_of_unlike_sites_e": {"Pr1": 2.26, "Pr2": 2.19, "Pr3": 2.23, "O1": -1.07, "O2": -1.15, "O3": -1.43, "O4": -1.22}, "mean_basin_volumes_Å3": {"Pr": 17.6, "Ru": 10.4, "O": 14.5}}, "ground_state": {"method": "r²SCAN", "program": "our DFT code", "energy_above_hull_meV_per_atom": 0, "magnetic_order_without_4f_moments": "antiferromagnetic"}, "notes_on_the_results": {"notes": ["The remaining notes are on the crystal's structure and ground state.", "Without a U, the gap in r²SCAN of a compound with moments on an open d shell can be several times too narrow.", "The ground state leaves out spin–orbit coupling, which is strong on Ru, and can change or remove the moments, and with them the order and any gap."]}, "run_times": {"this_property": ["Our DFT code, r²SCAN single point with Bader charges (38 atoms, 120 k-points, spin-polarised): 92 s on 16 vCPUs (AMD EPYC)."]}}